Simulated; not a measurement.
{"formula": "Ba7Pt(BO3)6", "space_group": "R-3", "property": "shifts of the vibrations at Γ with pressure", "method": {"name": "harmonic modes at Γ, from force constants by perturbation theory in r²SCAN, in cells with 2% less and more volume, with the shape and atoms relaxed", "program": "The DFT code, with our own scripts for the modes and their slopes", "known_error": "In our tests on 14 insulators without moments, half of 62 measured slopes, all under 10 cm⁻¹ per GPa, were met within 0.4, and nine in ten within 1.1."}, "notes": ["A Grüneisen parameter is −d ln ν/d ln V, and a slope is that times the frequency over the bulk modulus, both at zero pressure and 0 K.", "In our tests, two codes' Grüneisen parameters differed by up to 0.15 for lines above 170 cm⁻¹, and mostly by up to 0.4 for those from 90 to 150, and none under 90 was compared. For a line near 90 cm⁻¹ that pressure softens fast, they were −5.9 and −4.4.", "Polar modes are taken at their transverse frequencies.", "The values leave out spin–orbit coupling.", "The remaining notes are on the crystal's structure and ground state.", "In our tests on compounds of Rh, Ir, Pd, Pt or Au with oxygen or a halogen, the gap in r²SCAN was typically 30 to 50% narrower than HSE06's, which may itself be too wide.", "With spin–orbit coupling a gap in r²SCAN is usually too narrow, so it needn't be nearer the real one than the gap without."], "structure": {"cell": {"a": 13.09, "c": 9.503}, "sites": [["Ba", "3a", 0, 0, 0], ["Ba", "18f", 0.0347, 0.4668, 0.2995], ["Pt", "3b", 0, 0, 0.5], ["B", "18f", 0.0561, 0.1879, 0.2555], ["O", "18f", 0.0092, 0.2536, 0.2048], ["O", "18f", 0.0261, 0.1481, 0.3964], ["O", "18f", 0.0346, 0.8668, 0.1809]], "relaxed_in": "r²SCAN", "starting_structure": "a guess, made by putting other elements into another crystal's structure, and relaxing or resizing it with learned potentials"}, "values": {"highest_mode_slope_cm-1_per_GPa": 3.3, "highest_mode_gruneisen_parameter": 0.17, "least_gruneisen_parameter_of_modes_from_50_cm-1": -0.2, "modes": [{"frequency_cm-1": 61, "symmetry": "Eu", "allowed_in": "infrared", "gruneisen_parameter": -0.2, "slope_cm-1_per_GPa": -0.2, "kinetic_energy_and_motion": "Ba 87%"}, {"frequency_cm-1": 67, "symmetry": "Au", "allowed_in": "infrared", "gruneisen_parameter": 2.0, "slope_cm-1_per_GPa": 2.0, "kinetic_energy_and_motion": "Ba 91%"}, {"frequency_cm-1": 68, "symmetry": "Ag", "allowed_in": "Raman", "gruneisen_parameter": 3.1, "slope_cm-1_per_GPa": 3.0, "kinetic_energy_and_motion": "Ba 91%"}, {"frequency_cm-1": 71, "symmetry": "Eg", "allowed_in": "Raman", "gruneisen_parameter": 1.3, "slope_cm-1_per_GPa": 1.4, "kinetic_energy_and_motion": "Ba 97%"}, {"frequency_cm-1": 81, "symmetry": "Eu", "allowed_in": "infrared", "gruneisen_parameter": 0.9, "slope_cm-1_per_GPa": 1.0, "kinetic_energy_and_motion": "Ba 92%"}, {"frequency_cm-1": 83, "symmetry": "Ag", "allowed_in": "Raman", "gruneisen_parameter": 1.4, "slope_cm-1_per_GPa": 1.6, "kinetic_energy_and_motion": "Ba 84%"}, {"frequency_cm-1": 92, "symmetry": "Au", "allowed_in": "infrared", "gruneisen_parameter": 2.1, "slope_cm-1_per_GPa": 2.8, "kinetic_energy_and_motion": "Ba 80%, O 16%"}, {"frequency_cm-1": 98, "symmetry": "Ag", "allowed_in": "Raman", "gruneisen_parameter": 2.1, "slope_cm-1_per_GPa": 3.0, "kinetic_energy_and_motion": "Ba 94%"}, {"frequency_cm-1": 99, "symmetry": "Eg", "allowed_in": "Raman", "gruneisen_parameter": 1.5, "slope_cm-1_per_GPa": 2.1, "kinetic_energy_and_motion": "Ba 94%"}, {"frequency_cm-1": 109, "symmetry": "Eu", "allowed_in": "infrared", "gruneisen_parameter": 1.3, "slope_cm-1_per_GPa": 2.1, "kinetic_energy_and_motion": "Ba 57%, Pt 27%"}, {"frequency_cm-1": 123, "symmetry": "Au", "allowed_in": "infrared", "gruneisen_parameter": 1.9, "slope_cm-1_per_GPa": 3.3, "kinetic_energy_and_motion": "Ba 40%, Pt 36%, O 21%"}, {"frequency_cm-1": 125, "symmetry": "Au", "allowed_in": "infrared", "gruneisen_parameter": 1.7, "slope_cm-1_per_GPa": 3.0, "kinetic_energy_and_motion": "Ba 87%"}, {"frequency_cm-1": 130, "symmetry": "Eg", "allowed_in": "Raman", "gruneisen_parameter": 1.3, "slope_cm-1_per_GPa": 2.4, "kinetic_energy_and_motion": "Ba 90%"}, {"frequency_cm-1": 137, "symmetry": "Eu", "allowed_in": "infrared", "gruneisen_parameter": 1.6, "slope_cm-1_per_GPa": 3.2, "kinetic_energy_and_motion": "Ba 56%, Pt 22%, O 20%"}, {"frequency_cm-1": 152, "symmetry": "Ag", "allowed_in": "Raman", "gruneisen_parameter": 2.2, "slope_cm-1_per_GPa": 4.7, "kinetic_energy_and_motion": "O 78%; shifts BO₃ groups"}, {"frequency_cm-1": 158, "symmetry": "Eg", "allowed_in": "Raman", "gruneisen_parameter": 1.5, "slope_cm-1_per_GPa": 3.4, "kinetic_energy_and_motion": "O 80%; shifts BO₃ groups"}, {"frequency_cm-1": 168, "symmetry": "Eu", "allowed_in": "infrared", "gruneisen_parameter": 2.2, "slope_cm-1_per_GPa": 5.3, "kinetic_energy_and_motion": "O 72%, Ba 21%"}, {"frequency_cm-1": 174, "symmetry": "Au", "allowed_in": "infrared", "gruneisen_parameter": 1.97, "slope_cm-1_per_GPa": 4.9, "kinetic_energy_and_motion": "O 77%"}, {"frequency_cm-1": 180, "symmetry": "Ag", "allowed_in": "Raman", "gruneisen_parameter": 1.74, "slope_cm-1_per_GPa": 4.5, "kinetic_energy_and_motion": "O 89%"}, {"frequency_cm-1": 186, "symmetry": "Au", "allowed_in": "infrared", "gruneisen_parameter": 1.81, "slope_cm-1_per_GPa": 4.8, "kinetic_energy_and_motion": "O 73%"}, {"frequency_cm-1": 195, "symmetry": "Eu", "allowed_in": "infrared", "gruneisen_parameter": 1.79, "slope_cm-1_per_GPa": 5.0, "kinetic_energy_and_motion": "O 79%; shifts BO₃ groups"}, {"frequency_cm-1": 197, "symmetry": "Eg", "allowed_in": "Raman", "gruneisen_parameter": 2.01, "slope_cm-1_per_GPa": 5.7, "kinetic_energy_and_motion": "O 91%; turns BO₃ groups"}, {"frequency_cm-1": 224, "symmetry": "Ag", "allowed_in": "Raman", "gruneisen_parameter": 1.01, "slope_cm-1_per_GPa": 3.2, "kinetic_energy_and_motion": "O 86%; turns BO₃ groups"}, {"frequency_cm-1": 241, "symmetry": "Eg", "allowed_in": "Raman", "gruneisen_parameter": 1.36, "slope_cm-1_per_GPa": 4.7, "kinetic_energy_and_motion": "O 89%"}, {"frequency_cm-1": 247, "symmetry": "Eu", "allowed_in": "infrared", "gruneisen_parameter": 1.94, "slope_cm-1_per_GPa": 6.8, "kinetic_energy_and_motion": "O 83%"}, {"frequency_cm-1": 250, "symmetry": "Ag", "allowed_in": "Raman", "gruneisen_parameter": 1.34, "slope_cm-1_per_GPa": 4.8, "kinetic_energy_and_motion": "O 85%; shifts BO₃ groups"}, {"frequency_cm-1": 261, "symmetry": "Eu", "allowed_in": "infrared", "gruneisen_parameter": 1.48, "slope_cm-1_per_GPa": 5.5, "kinetic_energy_and_motion": "O 92%; turns BO₃ groups"}, {"frequency_cm-1": 267, "symmetry": "Eg", "allowed_in": "Raman", "gruneisen_parameter": 2.36, "slope_cm-1_per_GPa": 9.0, "kinetic_energy_and_motion": "O 88%"}, {"frequency_cm-1": 270, "symmetry": "Au", "allowed_in": "infrared", "gruneisen_parameter": 1.45, "slope_cm-1_per_GPa": 5.6, "kinetic_energy_and_motion": "O 68%, Pt 20%"}, {"frequency_cm-1": 273, "symmetry": "Eg", "allowed_in": "Raman", "gruneisen_parameter": 0.75, "slope_cm-1_per_GPa": 2.9, "kinetic_energy_and_motion": "O 90%"}, {"frequency_cm-1": 273, "symmetry": "Au", "allowed_in": "infrared", "gruneisen_parameter": 1.82, "slope_cm-1_per_GPa": 7.1, "kinetic_energy_and_motion": "O 78%"}, {"frequency_cm-1": 297, "symmetry": "Eu", "allowed_in": "infrared", "gruneisen_parameter": 1.02, "slope_cm-1_per_GPa": 4.3, "kinetic_energy_and_motion": "O 79%; shifts BO₃ groups"}, {"frequency_cm-1": 310, "symmetry": "Au", "allowed_in": "infrared", "gruneisen_parameter": 0.73, "slope_cm-1_per_GPa": 3.2, "kinetic_energy_and_motion": "O 84%"}, {"frequency_cm-1": 324, "symmetry": "Ag", "allowed_in": "Raman", "gruneisen_parameter": 1.38, "slope_cm-1_per_GPa": 6.3, "kinetic_energy_and_motion": "O 84%, B 16%; shifts BO₃ groups"}, {"frequency_cm-1": 327, "symmetry": "Eg", "allowed_in": "Raman", "gruneisen_parameter": 1.09, "slope_cm-1_per_GPa": 5.1, "kinetic_energy_and_motion": "O 89%"}, {"frequency_cm-1": 328, "symmetry": "Au", "allowed_in": "infrared", "gruneisen_parameter": 1.09, "slope_cm-1_per_GPa": 5.1, "kinetic_energy_and_motion": "O 96%; turns BO₃ groups"}, {"frequency_cm-1": 335, "symmetry": "Ag", "allowed_in": "Raman", "gruneisen_parameter": 1.47, "slope_cm-1_per_GPa": 7.0, "kinetic_energy_and_motion": "O 93%; turns BO₃ groups"}, {"frequency_cm-1": 365, "symmetry": "Eu", "allowed_in": "infrared", "gruneisen_parameter": 0.72, "slope_cm-1_per_GPa": 3.8, "kinetic_energy_and_motion": "O 74%, Pt 19%"}, {"frequency_cm-1": 574, "symmetry": "Ag", "allowed_in": "Raman", "gruneisen_parameter": 0.3, "slope_cm-1_per_GPa": 2.4, "kinetic_energy_and_motion": "O 93%; bends BO₃ groups"}, {"frequency_cm-1": 576, "symmetry": "Eg", "allowed_in": "Raman", "gruneisen_parameter": 0.28, "slope_cm-1_per_GPa": 2.3, "kinetic_energy_and_motion": "O 93%; bends BO₃ groups"}, {"frequency_cm-1": 591, "symmetry": "Eu", "allowed_in": "infrared", "gruneisen_parameter": 0.3, "slope_cm-1_per_GPa": 2.6, "kinetic_energy_and_motion": "O 92%; bends BO₃ groups"}, {"frequency_cm-1": 592, "symmetry": "Au", "allowed_in": "infrared", "gruneisen_parameter": 0.23, "slope_cm-1_per_GPa": 1.9, "kinetic_energy_and_motion": "O 92%; bends BO₃ groups"}, {"frequency_cm-1": 608, "symmetry": "Ag", "allowed_in": "Raman", "gruneisen_parameter": 0.31, "slope_cm-1_per_GPa": 2.7, "kinetic_energy_and_motion": "O 86%; bends BO₃ groups"}, {"frequency_cm-1": 608, "symmetry": "Eg", "allowed_in": "Raman", "gruneisen_parameter": 0.33, "slope_cm-1_per_GPa": 2.9, "kinetic_energy_and_motion": "O 87%; bends BO₃ groups"}, {"frequency_cm-1": 613, "symmetry": "Au", "allowed_in": "infrared", "gruneisen_parameter": 0.28, "slope_cm-1_per_GPa": 2.4, "kinetic_energy_and_motion": "O 87%; bends BO₃ groups"}, {"frequency_cm-1": 629, "symmetry": "Eu", "allowed_in": "infrared", "gruneisen_parameter": 0.29, "slope_cm-1_per_GPa": 2.6, "kinetic_energy_and_motion": "O 87%; bends BO₃ groups"}, {"frequency_cm-1": 733, "symmetry": "Eu", "allowed_in": "infrared", "gruneisen_parameter": -0.05, "slope_cm-1_per_GPa": -0.5, "kinetic_energy_and_motion": "B 78%, O 22%; bends BO₃ groups"}, {"frequency_cm-1": 737, "symmetry": "Au", "allowed_in": "infrared", "gruneisen_parameter": -0.03, "slope_cm-1_per_GPa": -0.3, "kinetic_energy_and_motion": "B 77%, O 23%; bends BO₃ groups"}, {"frequency_cm-1": 741, "symmetry": "Eg", "allowed_in": "Raman", "gruneisen_parameter": -0.02, "slope_cm-1_per_GPa": -0.2, "kinetic_energy_and_motion": "B 79%, O 21%; bends BO₃ groups"}, {"frequency_cm-1": 748, "symmetry": "Ag", "allowed_in": "Raman", "gruneisen_parameter": 0.0, "slope_cm-1_per_GPa": 0.0, "kinetic_energy_and_motion": "B 76%, O 24%; bends BO₃ groups"}, {"frequency_cm-1": 909, "symmetry": "Au", "allowed_in": "infrared", "gruneisen_parameter": 0.34, "slope_cm-1_per_GPa": 4.4, "kinetic_energy_and_motion": "O 97%; stretches B–O symmetrically"}, {"frequency_cm-1": 910, "symmetry": "Eg", "allowed_in": "Raman", "gruneisen_parameter": 0.33, "slope_cm-1_per_GPa": 4.3, "kinetic_energy_and_motion": "O 99%; stretches B–O symmetrically"}, {"frequency_cm-1": 911, "symmetry": "Eu", "allowed_in": "infrared", "gruneisen_parameter": 0.34, "slope_cm-1_per_GPa": 4.4, "kinetic_energy_and_motion": "O 98%; stretches B–O symmetrically"}, {"frequency_cm-1": 915, "symmetry": "Ag", "allowed_in": "Raman", "gruneisen_parameter": 0.32, "slope_cm-1_per_GPa": 4.2, "kinetic_energy_and_motion": "O 99%; stretches B–O symmetrically"}, {"frequency_cm-1": 1120, "symmetry": "Au", "allowed_in": "infrared", "gruneisen_parameter": 0.49, "slope_cm-1_per_GPa": 7.9, "kinetic_energy_and_motion": "B 72%, O 28%; stretches B–O antisymmetrically"}, {"frequency_cm-1": 1143, "symmetry": "Eu", "allowed_in": "infrared", "gruneisen_parameter": 0.5, "slope_cm-1_per_GPa": 8.2, "kinetic_energy_and_motion": "B 71%, O 29%; stretches B–O antisymmetrically"}, {"frequency_cm-1": 1151, "symmetry": "Eg", "allowed_in": "Raman", "gruneisen_parameter": 0.48, "slope_cm-1_per_GPa": 8.0, "kinetic_energy_and_motion": "B 70%, O 30%; stretches B–O antisymmetrically"}, {"frequency_cm-1": 1208, "symmetry": "Ag", "allowed_in": "Raman", "gruneisen_parameter": 0.44, "slope_cm-1_per_GPa": 7.5, "kinetic_energy_and_motion": "B 70%, O 30%; stretches B–O antisymmetrically"}, {"frequency_cm-1": 1304, "symmetry": "Eu", "allowed_in": "infrared", "gruneisen_parameter": 0.19, "slope_cm-1_per_GPa": 3.5, "kinetic_energy_and_motion": "B 75%, O 25%; stretches B–O antisymmetrically"}, {"frequency_cm-1": 1316, "symmetry": "Eg", "allowed_in": "Raman", "gruneisen_parameter": 0.2, "slope_cm-1_per_GPa": 3.7, "kinetic_energy_and_motion": "B 74%, O 26%; stretches B–O antisymmetrically"}, {"frequency_cm-1": 1322, "symmetry": "Ag", "allowed_in": "Raman", "gruneisen_parameter": 0.19, "slope_cm-1_per_GPa": 3.5, "kinetic_energy_and_motion": "B 75%, O 25%; stretches B–O antisymmetrically"}, {"frequency_cm-1": 1323, "symmetry": "Au", "allowed_in": "infrared", "gruneisen_parameter": 0.17, "slope_cm-1_per_GPa": 3.3, "kinetic_energy_and_motion": "B 74%, O 26%; stretches B–O antisymmetrically"}], "bulk_modulus_GPa": 70, "percent_change_of_axes_for_1_percent_of_volume": {"a": 0.45, "c": 0.1}}, "ground_state": {"method": "r²SCAN", "program": "dft", "energy_above_hull_meV_per_atom": 0, "magnetic_order": "none"}, "notes_on_the_results": {"notes": ["A separate calculation of its harmonic spectrum, by frozen waves, found no imaginary mode at its own wavevectors."]}, "run_times": {"this_property": ["r²SCAN relaxation in a fixed cell, 5 runs (32 atoms, 100 k-points): from 12 s (1 step) to 26 s (6 steps) on 16 vCPUs, summing to 90 s.", "r²SCAN DFPT Γ-point phonons with their ground state, 3 runs (32 atoms, 3×3×3 k-mesh): 62 s to 1.8 min each on 16 vCPUs (Intel Xeon), summing to 4.3 min.", "Together these used 93 vCPU-minutes."]}}